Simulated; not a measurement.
{"material": "amorphous Al₆₈Sr₃₂ oxide", "family": "amorphous high-κ oxides", "design": {"base": "Al", "second": "Sr", "second_percent": 32, "third": null, "third_percent": 0, "fourth": null, "fourth_percent": 0, "nitrogen": 0}, "nominal_atomic_percent": {"Al": 29.06, "O": 57.26, "Sr": 13.68}, "method": "One cell of this glass, which learned potentials quenched from the melt and DFT then relaxed. One cell's values scatter about the glass's. Springs kept the hot anions from pairing. So fast a quench leaves more disorder than a real glass has, and the composition may really crystallise or unmix. VASP then calculated the cells in r²SCAN+rVV10 at one k-point, without spin. A cell counts as relaxed if no force is over 0.15 eV/Å. A learned potential proposes how the ions follow a strain or a field, and directions in which it slides are pinned. That can leave one cell's modulus a fifth too high. The moduli are Voigt's averages, an upper bound. Neighbours are counted within 1.32 times the cation's usual distance to its three nearest anions, and their means are over the cations. The mean bond length averages each kind of bond's median. The formation energy is from the elements' crystals and molecules, whose runs had their own cutoff and k-meshes, with no correction. The electrons' responses are plain r²SCAN's. The spectrum is of independent electrons on a finer mesh, with the empty bands raised by HSE06's shift. Tauc's line is fitted where α is 30,000 to 200,000 per cm, and no gap is given where it ends well below the cells' lowest transitions. The index is at 633 nm, from ε∞ in a finite field, with that spectrum's dispersion.", "check_against_measurements": {"summary": "Against measurements on dense films and bulk glasses of oxides and oxynitrides, this method's mean error, and its root-mean-square error in a change, were: density 1% low and 5% (45 cases); Young's modulus 18% low and 21% (29 cases); index 1% high and 3% (34 cases); dielectric constant κ 3% low and 37% (76 cases); Tauc gap 13% low and 23% (31 cases, and 1 with no value). Over amorphous materials of all sorts, they were 1% high and 2% for 50 bond lengths, and 1% high and 13% for 53 coordination numbers. No formation energy or thermal conductivity was compared.", "properties": {"density": {"bar": "met", "least_change_taken_as_resolved": "12%"}, "Young's modulus": {"bar": "missed, with an error in a change of 21% (23% among films), against a bar of 11% and 64% for predicting no change", "least_change_taken_as_resolved": "26%"}, "refractive index": {"bar": "missed, with an error in a change of 4.1% among films, against a bar of 3.5% and 19% for predicting no change", "least_change_taken_as_resolved": "7%"}, "dielectric constant κ": {"bar": "missed, with an error in a change of 37% (45% among films), against a bar of 15% and 90% for predicting no change", "least_change_taken_as_resolved": "57%"}, "Tauc gap": {"bar": "missed, with an error in a change of 23%, against a bar of 9% and 39% for predicting no change", "least_change_taken_as_resolved": "26%"}, "mean bond length": {"bar": "missed, with an error in a change of 2.7% among films, against a bar of 2% and 22% for predicting no change", "least_change_taken_as_resolved": "4%"}, "mean coordination number": {"bar": "missed, with an error in a change of 13% (15% among films), against a bar of 10% and 69% for predicting no change", "least_change_taken_as_resolved": "17%"}}}, "atoms_in_the_cell": {"Al": 30, "O": 59, "Sr": 14}, "density_g_per_cm3": 3.429, "youngs_modulus_gpa": 83.632, "mean_coordination": 4.841, "mean_bond_length_angstrom": 2.114, "formation_energy_ev_per_atom": -3.266, "bulk_modulus_gpa": 68.282, "shear_modulus_gpa": 32.269, "failures": [], "structure_from_the_learned_potential": {"cubic_cell_side_angstrom": 11.31, "positions_angstrom": {"Al": [[9.24, 5.977, 0.88], [5.985, 0.019, 7.024], [1.674, 7.274, 8.963], [9.59, 1.244, 1.019], [6.105, 2.405, 8.073], [6.911, 4.15, 4.483], [3.903, 3.485, 3.887], [3.523, 5.963, 2.204], [9.69, 3.518, 2.916], [5.06, 0.238, 10.15], [6.244, 5.337, 1.201], [2.005, 4.327, 9.529], [9.653, 8.692, 11.168], [5.562, 8.174, 7.197], [5.589, 1.796, 4.98], [3.4, 10.052, 7.978], [10.457, 3.759, 10.456], [6.543, 10.351, 3.915], [0.728, 3.637, 4.777], [0.078, 2.429, 8.02], [3.97, 8.247, 4.431], [9.539, 7.734, 8.442], [1.659, 10.349, 5.04], [9.925, 5.676, 4.088], [8.248, 9.671, 6.22], [0.895, 6.459, 0.371], [7.263, 10.478, 0.847], [8.04, 6.761, 6.038], [0.667, 1.065, 2.853], [4.767, 3.36, 10.497]], "O": [[1.837, 1.053, 1.549], [7.166, 2.351, 4.491], [8.984, 4.155, 4.438], [7.61, 6.454, 1.161], [10.699, 2.172, 11.229], [4.308, 7.781, 6.08], [9.074, 7.081, 4.597], [4.42, 1.804, 3.639], [3.773, 4.213, 2.353], [6.866, 5.636, 5.481], [9.983, 5.207, 2.351], [8.934, 6.365, 7.474], [0.633, 4.811, 10.725], [3.205, 4.056, 10.721], [5.591, 6.981, 8.459], [1.825, 5.993, 1.74], [5.768, 11.293, 5.166], [0.166, 2.883, 6.285], [8.536, 9.277, 1.12], [10.56, 7.236, 0.65], [1.562, 0.627, 4.285], [11.301, 7.459, 8.457], [4.872, 6.471, 1.141], [3.483, 11.027, 9.461], [2.602, 8.601, 8.399], [8.155, 9.905, 4.476], [7.666, 2.981, 7.719], [5.839, 10.217, 11.067], [7.122, 8.27, 6.338], [8.197, 0.542, 0.206], [5.151, 1.651, 6.745], [1.674, 2.801, 8.676], [8.813, 2.49, 1.946], [2.449, 10.732, 6.655], [2.115, 5.64, 8.348], [0.034, 2.81, 3.308], [10.91, 0.802, 8.22], [5.143, 9.865, 7.604], [4.842, 1.692, 11.11], [7.746, 11.199, 6.91], [5.368, 9.074, 3.675], [9.342, 9.187, 7.482], [9.172, 4.764, 10.965], [3.958, 6.671, 3.714], [5.107, 3.629, 8.774], [10.369, 3.643, 8.723], [10.541, 0.292, 2.198], [1.969, 7.348, 10.665], [0.133, 5.286, 4.805], [6.137, 4.138, 11.277], [6.572, 4.616, 2.8], [2.704, 9.385, 4.047], [6.525, 11.101, 2.336], [5.16, 3.739, 5.097], [2.448, 3.59, 4.852], [8.755, 7.783, 9.961], [0.06, 9.755, 5.268], [10.611, 9.959, 10.415], [6.146, 0.756, 8.819]], "Sr": [[10.105, 9.357, 3.252], [2.663, 1.799, 6.52], [4.359, 5.433, 6.759], [7.455, 5.124, 9.18], [1.082, 0.339, 10.603], [0.287, 9.848, 7.657], [6.454, 2.232, 1.751], [1.796, 3.493, 1.278], [8.963, 1.965, 6.016], [4.571, 7.955, 10.511], [8.773, 0.033, 9.194], [6.644, 7.141, 3.335], [3.745, 11.099, 2.586], [11.157, 5.386, 7.197]]}}, "structure_relaxed_by_dft": {"cubic_cell_side_angstrom": 11.3, "positions_angstrom": {"Al": [[9.229, 5.965, 0.879], [5.993, 0.014, 7.016], [1.676, 7.273, 8.958], [9.573, 1.241, 1.004], [6.071, 2.407, 8.086], [6.92, 4.142, 4.482], [3.912, 3.476, 3.885], [3.508, 5.944, 2.206], [9.676, 3.504, 2.916], [5.041, 0.242, 10.14], [6.237, 5.329, 1.205], [2.009, 4.337, 9.531], [9.624, 8.681, 11.162], [5.569, 8.162, 7.179], [5.601, 1.788, 4.978], [3.406, 10.042, 7.959], [10.438, 3.763, 10.433], [6.532, 10.34, 3.901], [0.745, 3.61, 4.777], [0.092, 2.422, 8.026], [3.965, 8.236, 4.417], [9.533, 7.729, 8.435], [1.661, 10.351, 5.029], [9.939, 5.671, 4.08], [8.262, 9.67, 6.203], [0.886, 6.457, 0.369], [7.236, 10.466, 0.844], [8.038, 6.752, 6.033], [0.665, 1.062, 2.841], [4.741, 3.363, 10.498]], "O": [[1.835, 1.054, 1.533], [7.188, 2.343, 4.513], [8.975, 4.162, 4.435], [7.601, 6.444, 1.162], [10.682, 2.178, 11.212], [4.31, 7.781, 6.067], [9.075, 7.07, 4.596], [4.442, 1.8, 3.628], [3.756, 4.194, 2.347], [6.86, 5.63, 5.479], [9.977, 5.193, 2.344], [8.936, 6.359, 7.467], [0.623, 4.819, 10.707], [3.196, 4.088, 10.738], [5.598, 6.958, 8.434], [1.81, 5.991, 1.743], [5.772, 11.274, 5.165], [0.189, 2.867, 6.291], [8.503, 9.259, 1.128], [10.543, 7.231, 0.645], [1.575, 0.633, 4.263], [11.293, 7.456, 8.46], [4.86, 6.456, 1.147], [3.472, 11.047, 9.42], [2.612, 8.59, 8.385], [8.142, 9.88, 4.456], [7.623, 3.021, 7.751], [5.81, 10.206, 11.056], [7.132, 8.266, 6.329], [8.176, 0.536, 0.196], [5.159, 1.643, 6.741], [1.676, 2.797, 8.708], [8.798, 2.482, 1.937], [2.453, 10.724, 6.637], [2.117, 5.64, 8.343], [0.032, 2.795, 3.307], [10.899, 0.798, 8.225], [5.151, 9.85, 7.602], [4.821, 1.695, 11.104], [7.755, 11.2, 6.896], [5.36, 9.061, 3.653], [9.342, 9.182, 7.477], [9.156, 4.767, 10.943], [3.953, 6.652, 3.716], [5.042, 3.614, 8.767], [10.36, 3.641, 8.699], [10.54, 0.284, 2.166], [1.973, 7.344, 10.661], [0.146, 5.255, 4.805], [6.122, 4.139, 11.261], [6.569, 4.602, 2.797], [2.701, 9.379, 4.036], [6.504, 11.102, 2.329], [5.173, 3.722, 5.091], [2.466, 3.574, 4.868], [8.734, 7.778, 9.947], [0.055, 9.764, 5.261], [10.578, 9.953, 10.413], [6.142, 0.752, 8.816]], "Sr": [[10.099, 9.344, 3.235], [2.684, 1.806, 6.557], [4.341, 5.426, 6.72], [7.437, 5.141, 9.174], [1.075, 0.344, 10.592], [0.295, 9.846, 7.654], [6.437, 2.228, 1.75], [1.779, 3.487, 1.276], [8.954, 2.026, 6.095], [4.588, 7.901, 10.483], [8.761, 0.017, 9.185], [6.663, 7.144, 3.332], [3.734, 11.104, 2.571], [11.154, 5.381, 7.187]]}}, "run_times": ["melt and quench on the learned potential PET-MAD-S 1.6 (with VASP's single points, to correct its pressure), 6 runs (98 to 103 atoms): 6,741 to 10,944 s each on 4 vCPUs (AMD EPYC).", "r²SCAN+rVV10 relaxation in VASP, 6 runs (98 to 103 atoms): 309 to 832 s each on 16 vCPUs (AMD EPYC, Intel Xeon).", "r²SCAN response to a field in VASP, 4 runs (103 atoms): 737 to 1,138 s each on 16 vCPUs (AMD EPYC, Intel Xeon).", "r²SCAN+rVV10 force constants in VASP, 4 runs (103 atoms): 472 to 678 s each on 16 vCPUs (AMD EPYC, Intel Xeon).", "r²SCAN+rVV10 elastic constants in VASP, 6 runs (98 to 103 atoms): 952 to 1,231 s each on 16 vCPUs (AMD EPYC, Intel Xeon).", "HSE06 levels in VASP, 4 runs (103 atoms): 147 to 329 s each on 16 vCPUs (AMD EPYC, Intel Xeon).", "r²SCAN optical spectrum in VASP, 4 runs (103 atoms): 667 to 944 s each on 16 vCPUs (AMD EPYC, Intel Xeon)."]}